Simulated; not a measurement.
{"material": "amorphous SiO₂/largely crystalline HfO₂ with an oxide layer of 75% Li and 25% Eu", "family": "dipole layers between amorphous silica and largely crystalline hafnia", "design": {"dopant": "Li", "codopant": "Eu", "share": 25}, "added_cations_1e14_per_cm2": {"Eu": 1.81, "Li": 5.44}, "method": "Learned potentials made this structure. NEP89 quenched the two films, and PET-MAD relaxed them, and then, with every mass set to 25 u, melted the middle of the stack at 5000 K, held it at 3200 K for 4.5 ps, cooled it to 1400 K in 9 ps and then to 100 K, and relaxed it. r²SCAN in VASP at 420 eV (PAW, Γ point, dipole correction) then relaxed it for up to 12 steps, towards 0.12 eV/Å. Atoms tagged 0 stayed where the potentials put them, and those tagged 2 moved as one body. A threshold shift is the vacuum step of a blank, which is the same stack with a layer of HfO₂, less this stack's. The learned potential is poor for open 4f shells, so it melted Y in place of Eu, and only the DFT relaxation tells the two apart. There Eu is trivalent, with its 4f electrons held in the core, so their levels are left out of the gap. Our DFT code has no PAW file of Eu, Gd or Yb with 4f in the core, so VASP calculated these cells. The undoped ones are our DFT code's.", "check_against_measurements": "This method missed its check: for six elements, differences between mean shifts were 0.32 V off, where 0.25 was allowed and predicting no change gives 0.44. That supports a large change's direction, and not its size. The other quantities are unchecked. No measured shift was compared for Eu. No measured shift was compared for Li.", "limits": "There is no silicon channel, gate metal or fixed charge, and the layer was put at the interface by hand. The potentials have no explicit long-range electrostatics. PET-MAD's energies favour large dipoles more than r²SCAN's do, so it probably exaggerates differences between layers. The slab's free faces can set its gap. The melt's height is fixed by an assumed volume for each oxide, which the added thickness mostly repeats.", "note": "This is one small glass. Its step scatters from glass to glass by 0.6 to 1.2 V, depending on the layer, so only the mean of many is a prediction. A state's shares are of its weight inside VASP's PAW spheres, and another division would give other shares.", "zero_of_the_shifts": "The blank only adds HfO₂ to HfO₂, which should shift nothing, yet its vacuum step lies 0.26 ± 0.05 V from that of the stack with no layer, for an unknown cause. So the zero of these shifts is unsure by about that much, and those from the blank were mostly more negative than the measured ones.", "threshold_shift_of_all_cells_V": {"mean": -0.708, "standard_error": 0.075, "cells": 128, "mean_from_the_stack_with_no_layer": -0.443}, "r2SCAN": {"vacuum_step_hafnia_less_silica_eV": -1.668, "slab_gap_eV": 3.211, "highest_filled_state_shares": {"O": 0.97, "Si": 0.01, "Hf": 0.0, "Eu": 0.0, "Li": 0.02}, "lowest_empty_state_shares": {"O": 0.14, "Si": 0.0, "Hf": 0.85, "Eu": 0.0, "Li": 0.0}, "threshold_shift_V": 0.895, "largest_force_left_eV_per_angstrom": 0.093, "dopants": {"Eu": {"effective_coordination_number": 4.74, "oxygen_bond_angstrom": 2.253, "share_of_its_oxygens_on_Si": 0.6, "share_of_its_oxygens_on_Hf": 0.5}, "Li": {"effective_coordination_number": 3.11, "oxygen_bond_angstrom": 1.928, "share_of_its_oxygens_on_Si": 0.78, "share_of_its_oxygens_on_Hf": 0.28}}, "Si_O_Si_bridges": 40, "oxygens_on_one_Si": 16, "O_O_bonds": 0}, "structure_from_the_learned_potentials": {"cell_angstrom": [10.5, 10.5, 28.0], "elements": "O O O O O O Si O O O O Si O Si O O O O O O Si Si O O O Si O O Si Si O O Si O O O Si Si O O O Si O Si O Si O O O O O Si Si Si O O Si Si O Si O Si O Si O O O Si O O O Si O O O Hf O O O Hf Hf Hf O O O Hf Hf O O O O O O O O O O O Hf O O Hf O Hf O Hf O O Hf Hf O O Hf O O Hf Hf Hf O O O O O Hf Hf Hf O O O O O O Hf O O O Hf Hf O O Hf Hf O O Eu Li Li O O O Li Li Li Eu O Li O O", "tags": "10001101011011010100010001101011110100110100101110011000110110110010001012112222121121221212222111111221211221212112211222212111121221121112221211111111111111", "positions_angstrom": [[8.749, 7.334, 13.463], [0.661, 9.747, 8.328], [6.392, 0.08, 6.063], [7.056, 6.276, 7.953], [9.276, 1.541, 11.99], [6.555, 4.506, 9.858], [3.548, 4.322, 8.575], [10.163, 9.72, 12.667], [1.014, 5.761, 5.705], [2.13, 8.897, 10.582], [6.068, 7.396, 13.325], [2.032, 4.522, 6.004], [3.74, 6.93, 11.491], [7.128, 9.403, 10.048], [0.21, 8.219, 6.21], [8.754, 2.189, 9.64], [8.786, 9.761, 7.053], [3.423, 5.214, 9.873], [6.623, 9.384, 8.477], [3.448, 2.837, 9.222], [7.683, 5.137, 8.884], [5.566, 8.752, 12.489], [4.848, 4.446, 7.606], [6.923, 8.059, 6.128], [3.56, 4.6, 5.352], [10.427, 5.708, 9.68], [4.944, 4.52, 11.921], [0.083, 6.417, 8.116], [1.64, 10.102, 9.645], [8.781, 2.547, 8.077], [5.957, 8.648, 10.926], [2.438, 4.971, 12.562], [2.76, 8.148, 11.862], [3.918, 8.982, 12.726], [0.452, 0.403, 5.95], [1.158, 1.385, 13.189], [10.4, 6.648, 6.506], [6.131, 1.59, 6.63], [0.518, 4.281, 9.888], [7.21, 5.684, 14.958], [1.228, 3.154, 5.555], [2.558, 4.982, 14.252], [7.602, 1.926, 7.19], [0.953, 1.858, 6.516], [0.339, 6.882, 10.694], [5.069, 4.354, 5.999], [8.776, 5.795, 9.847], [7.088, 0.465, 10.567], [7.025, 2.791, 11.718], [2.431, 1.623, 7.126], [10.278, 2.245, 7.57], [0.145, 0.655, 12.174], [7.992, 1.697, 11.014], [3.51, 1.493, 8.318], [5.62, 2.829, 5.678], [5.017, 1.381, 7.784], [4.145, 10.155, 16.947], [6.49, 4.298, 11.474], [8.871, 6.285, 6.02], [3.619, 5.335, 11.467], [0.817, 0.653, 10.609], [7.275, 6.494, 6.361], [7.402, 5.318, 12.329], [7.422, 6.425, 13.514], [2.263, 4.556, 7.616], [8.531, 4.134, 7.945], [8.567, 8.809, 10.248], [10.399, 9.663, 6.882], [6.222, 5.468, 5.606], [3.064, 0.186, 9.127], [1.677, 7.766, 12.986], [7.186, 9.444, 6.942], [4.037, 1.072, 16.216], [4.094, 10.291, 22.636], [7.489, 10.038, 15.346], [9.395, 7.857, 18.415], [9.33, 2.644, 20.634], [7.59, 7.851, 22.59], [7.596, 10.294, 22.638], [5.841, 3.892, 22.218], [5.948, 2.65, 18.2], [7.593, 1.234, 21.113], [9.428, 1.223, 17.049], [7.735, 9.086, 18.619], [4.091, 2.598, 22.585], [0.661, 0.051, 17.207], [4.096, 6.478, 21.112], [9.343, 0.114, 20.824], [1.892, 7.256, 16.751], [4.09, 5.042, 22.644], [0.536, 9.155, 18.733], [2.336, 2.638, 20.633], [0.596, 5.038, 22.648], [9.338, 7.892, 20.632], [5.845, 0.115, 20.821], [5.431, 9.878, 17.894], [2.579, 4.608, 17.608], [5.59, 4.398, 17.409], [2.226, 2.807, 18.348], [5.925, 7.007, 16.868], [0.258, 3.883, 18.058], [5.846, 9.143, 22.21], [5.839, 2.642, 20.63], [2.507, 1.599, 14.681], [7.591, 5.043, 22.648], [9.36, 2.6, 18.546], [6.472, 1.587, 16.534], [0.586, 2.596, 22.588], [9.34, 3.893, 22.222], [5.965, 7.99, 18.554], [5.845, 5.362, 20.828], [1.686, 1.802, 16.679], [7.593, 6.482, 21.118], [4.076, 7.088, 18.918], [4.081, 2.007, 18.816], [2.347, 9.14, 22.211], [0.597, 6.476, 21.116], [7.759, 0.071, 17.233], [2.782, 9.743, 17.702], [2.352, 7.887, 20.626], [7.586, 2.6, 22.591], [4.1, 7.849, 22.584], [9.344, 5.366, 20.836], [2.203, 7.96, 18.59], [4.093, 1.229, 21.11], [0.828, 5.498, 16.942], [0.633, 6.606, 18.954], [7.557, 1.415, 18.968], [0.665, 1.438, 19.008], [0.601, 7.846, 22.582], [6.248, 10.021, 13.161], [2.344, 5.36, 20.826], [9.344, 9.145, 22.216], [2.915, 3.492, 14.695], [7.555, 6.594, 18.918], [0.594, 10.287, 22.641], [7.314, 5.513, 16.996], [5.615, 0.494, 14.783], [4.173, 1.239, 13.707], [2.341, 0.112, 20.822], [0.592, 1.228, 21.115], [2.342, 3.892, 22.218], [9.503, 9.187, 16.787], [5.846, 7.891, 20.626], [2.633, 8.188, 14.863], [9.832, 7.985, 9.327], [5.368, 6.644, 15.035], [9.349, 6.329, 16.981], [1.093, 5.33, 14.934], [4.485, 9.292, 15.558], [4.162, 5.593, 17.372], [0.768, 6.164, 12.348], [0.32, 2.572, 10.079], [9.327, 9.117, 14.538], [3.594, 6.14, 14.718], [9.566, 8.093, 11.667], [7.912, 3.804, 17.964], [1.235, 9.955, 15.348]]}, "structure_after_r2SCAN": {"cell_angstrom": [10.5, 10.5, 28.0], "elements": "O O O O O O Si O O O O Si O Si O O O O O O Si Si O O O Si O O Si Si O O Si O O O Si Si O O O Si O Si O Si O O O O O Si Si Si O O Si Si O Si O Si O Si O O O Si O O O Si O O O Hf O O O Hf Hf Hf O O O Hf Hf O O O O O O O O O O O Hf O O Hf O Hf O Hf O O Hf Hf O O Hf O O Hf Hf Hf O O O O O Hf Hf Hf O O O O O O Hf O O O Hf Hf O O Hf Hf O O Eu Li Li O O O Li Li Li Eu O Li O O", "tags": "10001101011011010100010001101011110100110100101110011000110110110010001012112222121121221212222111111221211221212112211222212111121221121112221211111111111111", "positions_angstrom": [[8.812, 7.321, 13.325], [0.661, 9.747, 8.328], [6.392, 0.08, 6.063], [7.056, 6.276, 7.953], [9.3, 1.566, 12.005], [6.55, 4.481, 9.841], [3.548, 4.322, 8.575], [10.276, 9.764, 12.602], [1.014, 5.761, 5.705], [2.12, 8.901, 10.547], [6.136, 7.403, 13.301], [2.032, 4.522, 6.004], [3.807, 6.954, 11.433], [7.242, 9.37, 9.997], [0.21, 8.219, 6.21], [8.773, 2.191, 9.64], [8.786, 9.761, 7.053], [3.443, 5.234, 9.854], [6.623, 9.384, 8.477], [3.448, 2.837, 9.222], [7.683, 5.137, 8.884], [5.661, 8.756, 12.442], [4.848, 4.446, 7.606], [6.923, 8.059, 6.128], [3.56, 4.6, 5.352], [10.424, 5.704, 9.676], [4.947, 4.508, 11.907], [0.083, 6.417, 8.116], [1.643, 10.126, 9.632], [8.781, 2.547, 8.077], [6.129, 8.576, 10.913], [2.472, 5.052, 12.549], [2.82, 8.168, 11.798], [4.012, 9.008, 12.624], [0.452, 0.403, 5.95], [1.227, 1.494, 13.111], [10.4, 6.648, 6.506], [6.131, 1.59, 6.63], [0.546, 4.288, 9.862], [7.326, 5.73, 14.916], [1.228, 3.154, 5.555], [2.644, 5.045, 14.228], [7.602, 1.926, 7.19], [0.953, 1.858, 6.516], [0.373, 6.877, 10.681], [5.069, 4.354, 5.999], [8.777, 5.749, 9.874], [7.183, 0.409, 10.576], [7.014, 2.75, 11.702], [2.431, 1.623, 7.126], [10.278, 2.245, 7.57], [0.205, 0.729, 12.138], [8.027, 1.684, 11.008], [3.51, 1.493, 8.318], [5.62, 2.829, 5.678], [5.017, 1.381, 7.784], [4.301, 10.321, 16.859], [6.484, 4.261, 11.449], [8.871, 6.285, 6.02], [3.647, 5.357, 11.438], [0.831, 0.704, 10.564], [7.275, 6.494, 6.361], [7.402, 5.269, 12.309], [7.486, 6.416, 13.439], [2.263, 4.556, 7.616], [8.531, 4.134, 7.945], [8.707, 8.804, 10.095], [10.399, 9.663, 6.882], [6.222, 5.468, 5.606], [3.064, 0.186, 9.127], [1.76, 7.804, 12.95], [7.186, 9.444, 6.942], [4.174, 1.224, 16.109], [4.228, 10.499, 22.521], [7.595, 10.21, 15.271], [9.536, 8.054, 18.314], [9.464, 2.853, 20.52], [7.724, 8.059, 22.476], [7.73, 10.502, 22.524], [5.975, 4.1, 22.104], [6.086, 2.826, 18.103], [7.726, 1.442, 20.998], [9.563, 1.396, 16.965], [7.874, 9.252, 18.495], [4.225, 2.806, 22.471], [0.793, 0.235, 17.125], [4.23, 6.687, 20.998], [9.477, 0.323, 20.71], [1.977, 7.406, 16.677], [4.224, 5.25, 22.529], [0.684, 9.328, 18.628], [2.47, 2.846, 20.518], [0.73, 5.246, 22.533], [9.472, 8.1, 20.518], [5.979, 0.324, 20.706], [5.584, 10.044, 17.812], [2.696, 4.78, 17.526], [5.726, 4.583, 17.366], [2.356, 2.982, 18.249], [6.088, 7.178, 16.769], [0.39, 4.045, 17.993], [5.979, 9.352, 22.096], [5.973, 2.85, 20.515], [2.588, 1.657, 14.599], [7.725, 5.251, 22.533], [9.494, 2.767, 18.446], [6.589, 1.755, 16.455], [0.72, 2.804, 22.474], [9.474, 4.101, 22.108], [6.107, 8.161, 18.444], [5.978, 5.571, 20.714], [1.828, 1.964, 16.613], [7.727, 6.69, 21.003], [4.213, 7.274, 18.813], [4.217, 2.178, 18.714], [2.48, 9.349, 22.096], [0.731, 6.684, 21.001], [7.887, 0.258, 17.138], [2.938, 9.881, 17.605], [2.486, 8.096, 20.511], [7.719, 2.808, 22.476], [4.234, 8.057, 22.469], [9.478, 5.574, 20.721], [2.34, 8.131, 18.487], [4.226, 1.438, 20.996], [0.937, 5.654, 16.891], [0.763, 6.791, 18.871], [7.697, 1.589, 18.873], [0.793, 1.61, 18.912], [0.735, 8.055, 22.468], [6.334, 10.031, 13.123], [2.478, 5.568, 20.711], [9.478, 9.353, 22.101], [3.009, 3.548, 14.626], [7.687, 6.777, 18.832], [0.728, 10.496, 22.527], [7.454, 5.674, 16.939], [5.724, 0.633, 14.661], [4.223, 1.255, 13.598], [2.475, 0.32, 20.707], [0.726, 1.436, 21.001], [2.476, 4.1, 22.104], [9.651, 9.375, 16.705], [5.979, 8.099, 20.511], [2.795, 8.332, 14.795], [10.159, 8.091, 9.288], [5.478, 6.654, 14.992], [9.472, 6.524, 16.898], [1.182, 5.404, 14.908], [4.672, 9.447, 15.483], [4.274, 5.749, 17.26], [0.796, 6.193, 12.36], [0.351, 2.577, 9.96], [9.365, 9.134, 14.45], [3.695, 6.186, 14.705], [9.607, 8.079, 11.58], [8.053, 3.962, 17.857], [1.451, 10.199, 15.285]]}, "run_times": ["melt and quench of 2 cells with the learned potential PET-MAD, 64 runs (158 atoms): 2,385 to 8,023 s each on 4 vCPUs (AMD EPYC, Intel Xeon).", "r²SCAN relaxation in VASP, 128 runs (158 atoms): 841 to 3,343 s each on 16 vCPUs (AMD EPYC, Intel Xeon).", "HSE06 single point in VASP, 4 runs (158 atoms): 1,158 to 1,667 s each on 16 vCPUs (AMD EPYC, Intel Xeon)."]}